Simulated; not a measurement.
{"formula": "BaCu2CdF8", "space_group": "I422", "property": "relaxed structure and formation energy", "method": {"name": "r²SCAN", "program": "dft", "known_error": "On oxides and halides in our tests, it missed measured formation enthalpies by 0.07 eV per atom and volumes by 1% on average. Its competing phases and elements may have used any of our builds. Put on one zero, their energies agreed within 0.13 meV per atom in nine of ten, but about one magnetic run in fifty ended in another state."}, "notes": ["A learned potential took the relaxation's first steps, and DFT finished it. No distortion of lower symmetry was looked for, except any that an order of spins or orbitals brings, so the crystal may be unstable against one.", "The hull is built from a list of measured and predicted phases of these elements, in the same method. Most of those were relaxed by a learned potential and then loosely by DFT, which in a few left the potential's cell as it was.", "In our tests the cohesive energies of 22 transition metals missed by 0.4 eV per atom on average, and a compound carries its elements' errors in proportion.", "The formation energy is relative to bcc Ba, fcc Cu, hcp Cd and F₂ molecules.", "Our list of phases has no other structure of this formula, so none was compared.", "Its gap is called direct or indirect in the zone of the magnetic cell, which is twice as large as the crystal's primitive cell and folds its bands.", "r²SCAN can choose the wrong magnetic order, or give one to a crystal that really has none."], "caution": "Some of these results are doubtful; see the notes after them.", "structure": {"cell": {"a": 5.701, "c": 10.417}, "sites": [["Ba", "2a", 0, 0, 0], ["Cu", "4d", 0, 0.5, 0.25], ["Cd", "2b", 0, 0, 0.5], ["F", "16k", 0.1469, 0.3105, 0.3751]], "relaxed_in": "r²SCAN", "before_relaxation": {"source": "a calculated one, made by putting other elements into a structure from the Materials Project or the Crystallography Open Database and relaxing it with the learned potential PET-OMat", "space_group": "I422", "cell": {"a": 5.799, "c": 10.585}, "sites": [["Ba", "2a", 0, 0, 0], ["Cu", "4d", 0, 0.5, 0.25], ["Cd", "2b", 0, 0, 0.5], ["F", "16k", 0.1477, 0.3129, 0.3753]]}}, "values": {"formation_energy_eV_per_atom": -2.577, "energy_above_hull_meV_per_atom": 30, "cohesive_energy_eV_per_atom": 4.07, "band_gap_eV": 2.48, "gap_is_direct": false, "least_direct_gap_eV": 2.5, "density_g_per_cm3": 5.19, "volume_Å3_per_atom": 14.11, "magnetic_order": "antiferromagnetic", "kind_of_order_is_decided_in_this_method": true, "net_moment_μB_per_formula_unit": 0.0, "dimensions_of_bonding": 3, "is_polar": false, "nearest_neighbours_Å": {"Cu–F": 1.89, "Cd–F": 2.35, "Ba–F": 2.63}, "neighbours": {"Ba": "8 F at 2.63 Å", "Cu": "4 F at 1.89 Å [CuF₄ square]", "Cd": "8 F at 2.35 Å [CdF₈ square antiprism]", "F": "1 Cu at 1.89 Å, 1 Cd at 2.35 Å and 1 Ba at 2.63 Å"}, "shortest_distances_of_other_pairs_Å": {"Ba–Cu": 3.86, "Cu–Cd": 3.86}, "lowest_mixture_of_other_formulas": [{"formula": "CuCdF4", "space_group": "I4/mcm", "share_of_atoms": 0.5, "formation_energy_eV_per_atom": -2.175, "structure_is_from": "the Materials Project"}, {"formula": "Ba6Cu11F34", "space_group": "P-1", "share_of_atoms": 0.266, "formation_energy_eV_per_atom": -2.689, "structure_is_from": "the Materials Project"}, {"formula": "Ba2CuF6", "space_group": "Cmce", "share_of_atoms": 0.234, "formation_energy_eV_per_atom": -3.434, "structure_is_from": "the Materials Project"}], "energy_above_that_mixture_meV_per_atom": 30}, "notes_on_the_results": {"notes": ["Through its 8 F, Ba shares edges with 4 Cd, and corners with 8 Cu. Through its 4 F, Cu shares corners with 4 Ba and 4 Cd. Through its 8 F, Cd shares edges with 4 Ba, and corners with 8 Cu.", "Without a U, the gap in r²SCAN of a compound with moments on an open d shell can be several times too narrow."]}, "run_times": {"relaxation_and_ground_state": ["r²SCAN single point, 11 runs: from 4 s (12 atoms, 75 k-points, light settings) to 32 s (24 atoms, 32 k-points, spin-polarised, light settings) on 4 vCPUs, summing to 2.2 min.", "r²SCAN single point, 2 runs (24 atoms, spin-polarised): 10 s (128 k-points) and 13 s (32 k-points, light settings) on 16 vCPUs.", "r²SCAN relaxation (12 atoms, 75 k-points, spin-polarised, 4 steps): 12 s on 4 vCPUs (AMD EPYC).", "r²SCAN single point with band energies, 2 runs (24 atoms, 128 k-points, spin-polarised): 21 s (bands at 28 k-points) and 32 s (bands at 43 k-points) on 16 vCPUs.", "Together these used 30 vCPU-minutes."]}}